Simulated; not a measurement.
{"material": "Fm-3m TbAs(100) on P2₁3 CoSi(100)", "family": "joints between two conductors", "design": {"substrate": "CoSi", "film": "TbAs", "fit": 1}, "method": "One abrupt interface between two stoichiometric slabs in vacuum, at 0 K, with the film strained to the substrate. Indices are on the axes of each space group's standard setting. Each crystal was relaxed beforehand in r²SCAN+rVV10 in VASP. The learned potential PET-MAD ranked its faces and endings, and with D3 chose the arrangement, and but for magnetic metals and some other magnets set the film's thinning and inner displacements and each slab's far face, which DFT holds as they are. r²SCAN+rVV10 in our DFT code (PAW, 480 eV, dipole correction) relaxed up to 6 Å on each side of the interface, and the same atoms of each slab alone, for up to three pairs of endings. The values are those of the pair with the highest work of separation less the cost of its two cuts, which is the potential's less what the bare slabs gain in DFT.", "check_against_measurements": {"summary": "The works were compared with published values for 30 pairs. The 6 pairs of solid elements, whose values rest on estimated surface energies, were 0.27 J/m² off (root mean square), but the 24 of a metal on a carbide, nitride or boride, mostly measured as liquid drops and then raised by 28% (the median by which the solid metals' calculated surface energies exceed their liquids' measured surface tensions), were 1.3 J/m² too high on average, and their differences hardly beat predicting none (1.15 against 1.26 J/m²). The work functions of 41 faces, nearly all of elements, were 0.31 eV off, and 0.11 eV too low on average. Works between other compounds, and the distance, are unchecked. About a fifth of the library was added after this comparison: most of its magnets, ordered alloys and semimetals, every crystal of over 24 atoms, and those with Pr, Nd or a noble gas.", "properties": {"work of separation": {"bar": "missed, with an error in a change of 1.18 J/m², against a bar of 0.45 and 1.44 for predicting no change", "least_change_taken_as_resolved": "1.45 J/m²"}, "contact potential": {"bar": "missed, with an error in a change of 0.41 eV, against a bar of 0.30 and 0.82 for predicting no change", "least_change_taken_as_resolved": "0.45 eV"}}}, "known_limit": "Where our DFT code holds a lanthanide's 4f shell in the core, it uses pslibrary's PAW files with an added f projector. That projector was set by agreement with VASP, so a repeat in VASP isn't wholly independent.", "warnings": ["The 4f electrons of Tb are held in the core, as for a trivalent atom, by pslibrary's PAW files with an added f projector that was set by agreement with VASP.", "Nothing tests how far the two crystals would react in time, or whether this interface could be grown. Other faces, endings or oxygen contents can give very different values."], "caution": "Some of these results are doubtful; see the notes after them.", "substrate": {"formula": "CoSi", "space_group": "P2_13", "lattice_lengths_A": [4.376, 4.376, 4.376], "face": "(100)", "cells_in_the_ending": 1, "outer_planes_before_relaxing": "CoSi, CoSi at 0.9 Å, CoSi at 2.2 Å", "on_the_relaxed_bare_face": "each element's outermost atom lies at a depth of 0.0 Å for Si and 0.0 Å for Co", "bare_work_function_eV": 4.61}, "film": {"formula": "TbAs", "space_group": "Fm-3m", "lattice_lengths_A": [5.824, 5.824, 5.824], "face": "(100)", "cells_in_the_ending": 1, "outer_planes_before_relaxing": "TbAs, TbAs at 2.9 Å", "on_the_relaxed_bare_face": "each element's outermost atom lies at a depth of 0.0 Å for As and 0.1 Å for Tb", "note": "The lattice lengths are the unstrained crystal's, and the bare levels the strained film's.", "bare_work_function_eV": 4.0}, "fit": "9 cells of TbAs(100) on 8 of CoSi(100), with [01-1] along [011], in 153.2 Å² and 264 atoms; the film is strained by +0.2% and +0.2% in the plane and +0.2% along its normal", "values": {"work_of_separation_J_per_m2": 1.63, "shortest_distance_across_A": 2.38, "contact_potential_eV": -0.61}, "standard_errors": {}, "definitions": {"work_of_separation_J_per_m2": "The energy to part the interface into two relaxed slabs, with the film still strained.", "shortest_distance_across_A": "The shortest distance between an atom of the substrate and one of the film.", "contact_potential_eV": "The film's work function less the substrate's, on the bare faces that join."}, "search": ["the learned potential PET-MAD, with D3's dispersion, relaxed 32 placings, and has a work of separation of 1.70 J/m² for this one", "CoSi ends, before relaxing and in one cell of its face, in CoSi, CoSi at 0.9 Å, CoSi at 2.2 Å", "TbAs ends, before relaxing and in one cell of its face, in TbAs, TbAs at 2.9 Å", "the potential has no spin, and was given Y in place of Tb"], "other_endings": [], "bonding": "shortest distance across 2.38 Å (As–Co, the film's atom first); contacts within 1.17 times their covalent radii and 0.7 Å of both atoms' shortest: As–Co 4.6 per nm² at 2.38–2.74 Å, As–Si 2.0 per nm² at 2.45–2.55 Å, Tb–Co 7.2 per nm² at 2.50–3.34 Å, Tb–Si 9.1 per nm² at 2.75–3.56 Å", "structure": {"cell_A": [[8.752, 8.752, 0.0], [-8.752, 8.752, 0.0], [0.0, 0.0, 35.84]], "symbols": "Co Si Si Co Co Si Si Co Co Si Si Co Co Si Si Co Co Si Si Co Co Si Si Co Co Si Si Co Co Si Si Co Co Si Si Co Co Si Si Co Co Si Si Co Co Si Si Co Co Si Si Co Co Si Si Co Co Si Si Co Co Si Si Co Co Si Si Co Co Si Si Co Co Si Si Co Co Si Si Co Co Si Si Co Co Si Si Co Co Si Si Co Co Si Si Co Co Si Si Co Co Si Si Co Co Si Si Co Co Si Si Co Co Si Si Co Co Si Si Co Co Si Si Co Co Si Si Co Co Si Si Co Co Si Si Co Co Si Si Co Co Si Si Co Co Si Si Co Co Si Si Co Co Si Si Co Co Si Si Co Co Si Si Co Co Si Si Co Co Si Si Co Co Si Si Co Co Si Si Co Co Si Si Co Co Si Si Co Co Si Si Co Tb As Tb As Tb As Tb As Tb As Tb As Tb As Tb As Tb As Tb As Tb As Tb As Tb As Tb As Tb As Tb As Tb As Tb As Tb As Tb As Tb As Tb As Tb As Tb As Tb As Tb As Tb As Tb As Tb As Tb As Tb As Tb As Tb As Tb As Tb As Tb As", "substrate_atoms": 192, "positions_from_the_learned_potential_A": [[-3.9, 6.13, 6.62], [-1.71, 6.94, 6.55], [-3.96, 8.32, 7.19], [-1.73, 4.79, 7.43], [-2.64, 7.03, 8.7], [-0.41, 6.15, 8.69], [-2.61, 4.78, 9.51], [-0.46, 8.28, 9.59], [-3.92, 6.1, 10.84], [-1.78, 6.97, 10.88], [-3.97, 8.34, 11.69], [-1.73, 4.83, 11.74], [-2.64, 7.02, 13.02], [-0.41, 6.15, 13.06], [-2.58, 4.78, 13.88], [-0.45, 8.28, 13.93], [-3.91, 6.09, 15.16], [-1.76, 6.96, 15.25], [-4.0, 8.33, 16.06], [-1.72, 4.83, 16.1], [-2.66, 6.99, 17.34], [-0.42, 6.13, 17.6], [-2.67, 4.81, 18.24], [-0.52, 8.38, 18.34], [-3.9, 10.51, 6.62], [-1.71, 11.31, 6.55], [-3.96, 12.69, 7.19], [-1.73, 9.17, 7.43], [-2.64, 11.4, 8.7], [-0.41, 10.52, 8.69], [-2.61, 9.16, 9.51], [-0.46, 12.65, 9.59], [-3.92, 10.47, 10.84], [-1.78, 11.34, 10.88], [-3.97, 12.72, 11.69], [-1.73, 9.21, 11.74], [-2.64, 11.4, 13.02], [-0.41, 10.53, 13.06], [-2.59, 9.15, 13.88], [-0.46, 12.66, 13.91], [-3.91, 10.46, 15.18], [-1.76, 11.33, 15.22], [-3.97, 12.7, 16.09], [-1.7, 9.2, 16.08], [-2.61, 11.37, 17.3], [-0.41, 10.56, 17.53], [-2.73, 9.19, 18.11], [-0.45, 12.77, 18.22], [0.47, 1.76, 6.62], [-6.08, 11.31, 6.55], [0.42, 3.94, 7.19], [-6.11, 9.17, 7.43], [1.74, 2.65, 8.7], [-4.78, 10.52, 8.69], [-6.98, 9.16, 9.51], [-4.84, 12.65, 9.59], [0.46, 1.72, 10.84], [-6.16, 11.34, 10.88], [0.41, 3.97, 11.69], [-6.11, 9.21, 11.74], [1.73, 2.64, 13.02], [-4.79, 10.53, 13.06], [-6.97, 9.17, 13.87], [3.91, 3.91, 13.94], [0.46, 1.75, 15.17], [2.6, 2.61, 15.29], [0.4, 3.95, 16.13], [-6.13, 9.24, 16.07], [1.73, 2.63, 17.44], [-4.81, 10.51, 17.55], [-7.17, 9.15, 18.21], [-4.71, 12.62, 18.35], [0.47, 6.13, 6.62], [2.67, 6.94, 6.55], [0.42, 8.32, 7.19], [2.64, 4.79, 7.43], [1.74, 7.03, 8.7], [3.97, 6.15, 8.69], [1.77, 4.78, 9.51], [3.92, 8.28, 9.59], [0.46, 6.1, 10.84], [2.6, 6.97, 10.88], [0.41, 8.34, 11.69], [2.64, 4.83, 11.74], [1.73, 7.02, 13.02], [3.97, 6.15, 13.06], [1.78, 4.78, 13.9], [3.91, 8.28, 13.93], [0.47, 6.07, 15.21], [2.61, 6.94, 15.28], [0.39, 8.31, 16.1], [2.66, 4.82, 16.17], [1.72, 6.99, 17.37], [3.94, 6.13, 17.62], [1.69, 4.78, 18.37], [3.91, 8.33, 18.3], [0.47, 10.51, 6.62], [2.67, 11.31, 6.55], [0.42, 12.69, 7.19], [2.64, 9.17, 7.43], [1.74, 11.4, 8.7], [3.97, 10.52, 8.69], [1.77, 9.16, 9.51], [3.92, 12.65, 9.59], [0.46, 10.47, 10.84], [2.6, 11.34, 10.88], [0.41, 12.72, 11.69], [2.64, 9.21, 11.74], [1.73, 11.4, 13.02], [3.97, 10.53, 13.06], [1.78, 9.15, 13.88], [3.93, 12.66, 13.91], [0.47, 10.45, 15.17], [2.62, 11.34, 15.23], [0.4, 12.7, 16.02], [2.66, 9.2, 16.09], [1.74, 11.39, 17.31], [3.95, 10.55, 17.53], [1.71, 9.2, 18.14], [3.88, 12.78, 18.32], [0.47, 14.88, 6.62], [-6.08, 6.94, 6.55], [0.42, 17.07, 7.19], [2.64, 13.55, 7.43], [-7.01, 7.03, 8.7], [-4.78, 6.15, 8.69], [1.77, 13.53, 9.51], [-4.84, 8.28, 9.59], [0.46, 14.85, 10.84], [-6.16, 6.97, 10.88], [0.41, 17.09, 11.69], [2.64, 13.58, 11.74], [1.73, 15.77, 13.02], [-4.79, 6.15, 13.06], [1.79, 13.53, 13.85], [-4.83, 8.3, 13.91], [0.46, 14.84, 15.13], [-6.14, 6.99, 15.21], [-8.33, 8.35, 15.95], [2.68, 13.6, 16.0], [1.7, 15.77, 17.27], [-4.81, 6.18, 17.5], [1.7, 13.59, 17.98], [-4.96, 8.32, 18.21], [4.85, 6.13, 6.62], [-1.71, 15.69, 6.55], [4.79, 8.32, 7.19], [-1.73, 13.55, 7.43], [6.11, 7.03, 8.7], [-0.41, 14.9, 8.69], [-2.61, 13.53, 9.51], [-0.46, 17.03, 9.59], [4.83, 6.1, 10.84], [-1.78, 15.72, 10.88], [4.79, 8.34, 11.69], [-1.73, 13.58, 11.74], [6.11, 7.02, 13.02], [-0.41, 14.91, 13.06], [-2.6, 13.53, 13.87], [8.29, 8.29, 13.88], [4.83, 6.07, 15.18], [6.97, 6.99, 15.22], [4.77, 8.34, 16.07], [-1.71, 13.6, 16.03], [6.09, 7.01, 17.29], [-0.44, 14.92, 17.5], [-2.6, 13.54, 18.12], [8.21, 8.31, 17.97], [4.85, 10.51, 6.62], [-1.71, 2.56, 6.55], [4.79, 12.69, 7.19], [7.02, 9.17, 7.43], [-2.64, 2.65, 8.7], [-0.41, 1.77, 8.69], [6.14, 9.16, 9.51], [-0.46, 3.9, 9.59], [4.83, 10.47, 10.84], [-1.78, 2.59, 10.88], [4.79, 12.72, 11.69], [7.02, 9.21, 11.74], [6.11, 11.4, 13.02], [-0.41, 1.78, 13.06], [6.14, 9.16, 13.86], [-0.45, 3.92, 13.93], [4.83, 10.48, 15.18], [-1.78, 2.62, 15.25], [-3.98, 3.98, 16.08], [6.98, 9.25, 16.0], [6.05, 11.4, 17.36], [-0.45, 1.76, 17.52], [6.1, 9.16, 18.19], [-0.55, 3.87, 18.31], [4.99, 8.25, 29.15], [2.08, 8.25, 29.29], [2.08, 8.25, 26.36], [4.99, 8.25, 26.33], [5.01, 8.29, 23.43], [5.01, 11.16, 23.44], [2.06, 8.23, 20.74], [4.97, 8.3, 20.5], [-0.84, 2.42, 29.15], [5.0, 11.17, 29.29], [5.0, 11.17, 26.36], [-0.84, 2.42, 26.33], [-0.83, 2.44, 23.38], [-0.87, 5.35, 23.51], [5.03, 11.12, 20.49], [-0.8, 2.54, 20.49], [2.08, 5.34, 29.15], [-0.84, 5.34, 29.29], [-0.84, 5.33, 26.36], [2.08, 5.34, 26.33], [2.06, 5.31, 23.5], [2.09, 8.24, 23.54], [-0.81, 5.4, 20.66], [2.05, 5.39, 20.72], [-0.84, 14.09, 29.15], [5.0, 5.34, 29.29], [5.0, 5.33, 26.36], [-0.84, 14.09, 26.33], [-0.85, 14.05, 23.39], [7.94, 8.25, 23.39], [4.92, 5.46, 20.67], [-0.9, 13.95, 20.44], [-6.68, 8.25, 29.15], [7.91, 8.25, 29.29], [7.91, 8.25, 26.36], [-6.67, 8.25, 26.33], [-6.65, 8.29, 23.41], [2.07, 2.42, 23.45], [8.02, 8.23, 20.46], [-6.44, 8.29, 20.44], [-3.76, 11.17, 29.15], [2.08, 2.42, 29.29], [2.08, 2.42, 26.36], [-3.76, 11.17, 26.33], [-3.78, 11.21, 23.38], [4.99, 5.38, 23.5], [2.08, 2.5, 20.48], [-3.82, 11.35, 20.47], [2.08, 11.17, 29.15], [-0.84, 11.17, 29.29], [-0.84, 11.17, 26.36], [2.08, 11.17, 26.33], [2.08, 11.15, 23.44], [2.07, 14.1, 23.48], [-0.86, 11.06, 20.49], [2.08, 11.11, 20.61], [-3.76, 5.34, 29.15], [2.08, 14.09, 29.29], [2.08, 14.09, 26.36], [-3.76, 5.34, 26.33], [-3.76, 5.28, 23.44], [-3.75, 8.25, 23.49], [2.02, 14.03, 20.68], [-3.83, 5.21, 20.48], [-0.84, 8.25, 29.15], [-3.76, 8.25, 29.29], [-3.76, 8.25, 26.36], [-0.84, 8.25, 26.33], [-0.84, 8.27, 23.48], [-0.86, 11.17, 23.44], [-3.63, 8.18, 20.66], [-0.78, 8.22, 20.7]], "relaxed_positions_A": [[-3.9, 6.13, 6.62], [-1.71, 6.94, 6.55], [-3.96, 8.32, 7.19], [-1.73, 4.79, 7.43], [-2.64, 7.03, 8.7], [-0.41, 6.15, 8.69], [-2.61, 4.78, 9.51], [-0.46, 8.28, 9.59], [-3.92, 6.1, 10.84], [-1.78, 6.97, 10.88], [-3.97, 8.34, 11.69], [-1.73, 4.83, 11.74], [-2.64, 7.02, 13.02], [-0.41, 6.15, 13.06], [-2.58, 4.78, 13.88], [-0.45, 8.29, 13.94], [-3.9, 6.1, 15.19], [-1.76, 6.96, 15.28], [-4.0, 8.33, 16.07], [-1.71, 4.83, 16.14], [-2.66, 7.01, 17.39], [-0.42, 6.14, 17.63], [-2.66, 4.81, 18.26], [-0.54, 8.39, 18.39], [-3.9, 10.51, 6.62], [-1.71, 11.31, 6.55], [-3.96, 12.69, 7.19], [-1.73, 9.17, 7.43], [-2.64, 11.4, 8.7], [-0.41, 10.52, 8.69], [-2.61, 9.16, 9.51], [-0.46, 12.65, 9.59], [-3.92, 10.47, 10.84], [-1.78, 11.34, 10.88], [-3.97, 12.72, 11.69], [-1.73, 9.21, 11.74], [-2.64, 11.4, 13.02], [-0.41, 10.53, 13.06], [-2.59, 9.15, 13.88], [-0.46, 12.67, 13.9], [-3.91, 10.46, 15.21], [-1.76, 11.33, 15.23], [-3.98, 12.71, 16.1], [-1.7, 9.2, 16.12], [-2.61, 11.38, 17.32], [-0.41, 10.57, 17.56], [-2.74, 9.22, 18.14], [-0.46, 12.79, 18.25], [0.47, 1.76, 6.62], [-6.08, 11.31, 6.55], [0.42, 3.94, 7.19], [-6.11, 9.17, 7.43], [1.74, 2.65, 8.7], [-4.78, 10.52, 8.69], [-6.98, 9.16, 9.51], [-4.84, 12.65, 9.59], [0.46, 1.72, 10.84], [-6.16, 11.34, 10.88], [0.41, 3.97, 11.69], [-6.11, 9.21, 11.74], [1.73, 2.64, 13.02], [-4.79, 10.53, 13.06], [-6.97, 9.17, 13.87], [3.91, 3.92, 13.94], [0.46, 1.75, 15.2], [2.6, 2.61, 15.3], [0.41, 3.95, 16.14], [-6.13, 9.23, 16.1], [1.72, 2.63, 17.46], [-4.81, 10.53, 17.55], [-7.18, 9.14, 18.22], [-4.71, 12.62, 18.37], [0.47, 6.13, 6.62], [2.67, 6.94, 6.55], [0.42, 8.32, 7.19], [2.64, 4.79, 7.43], [1.74, 7.03, 8.7], [3.97, 6.15, 8.69], [1.77, 4.78, 9.51], [3.92, 8.28, 9.59], [0.46, 6.1, 10.84], [2.6, 6.97, 10.88], [0.41, 8.34, 11.69], [2.64, 4.83, 11.74], [1.73, 7.02, 13.02], [3.97, 6.15, 13.06], [1.78, 4.78, 13.9], [3.91, 8.29, 13.93], [0.47, 6.08, 15.24], [2.61, 6.95, 15.31], [0.4, 8.32, 16.12], [2.65, 4.82, 16.22], [1.71, 7.02, 17.43], [3.94, 6.14, 17.64], [1.7, 4.78, 18.4], [3.89, 8.35, 18.32], [0.47, 10.51, 6.62], [2.67, 11.31, 6.55], [0.42, 12.69, 7.19], [2.64, 9.17, 7.43], [1.74, 11.4, 8.7], [3.97, 10.52, 8.69], [1.77, 9.16, 9.51], [3.92, 12.65, 9.59], [0.46, 10.47, 10.84], [2.6, 11.34, 10.88], [0.41, 12.72, 11.69], [2.64, 9.21, 11.74], [1.73, 11.4, 13.02], [3.97, 10.53, 13.06], [1.78, 9.15, 13.88], [3.94, 12.67, 13.91], [0.46, 10.45, 15.2], [2.62, 11.34, 15.22], [0.39, 12.7, 16.03], [2.65, 9.21, 16.13], [1.74, 11.42, 17.3], [3.94, 10.58, 17.56], [1.7, 9.26, 18.2], [3.87, 12.81, 18.33], [0.47, 14.88, 6.62], [-6.08, 6.94, 6.55], [0.42, 17.07, 7.19], [2.64, 13.55, 7.43], [-7.01, 7.03, 8.7], [-4.78, 6.15, 8.69], [1.77, 13.53, 9.51], [-4.84, 8.28, 9.59], [0.46, 14.85, 10.84], [-6.16, 6.97, 10.88], [0.41, 17.09, 11.69], [2.64, 13.58, 11.74], [1.73, 15.77, 13.02], [-4.79, 6.15, 13.06], [1.78, 13.53, 13.85], [-4.82, 8.3, 13.91], [0.47, 14.84, 15.16], [-6.14, 6.98, 15.22], [-8.35, 8.36, 15.96], [2.69, 13.59, 16.03], [1.7, 15.79, 17.28], [-4.8, 6.2, 17.52], [1.69, 13.59, 17.99], [-4.97, 8.35, 18.21], [4.85, 6.13, 6.62], [-1.71, 15.69, 6.55], [4.79, 8.32, 7.19], [-1.73, 13.55, 7.43], [6.11, 7.03, 8.7], [-0.41, 14.9, 8.69], [-2.61, 13.53, 9.51], [-0.46, 17.03, 9.59], [4.83, 6.1, 10.84], [-1.78, 15.72, 10.88], [4.79, 8.34, 11.69], [-1.73, 13.58, 11.74], [6.11, 7.02, 13.02], [-0.41, 14.91, 13.06], [-2.61, 13.54, 13.87], [8.29, 8.3, 13.89], [4.82, 6.08, 15.22], [6.97, 6.98, 15.24], [4.76, 8.34, 16.08], [-1.71, 13.59, 16.07], [6.09, 7.01, 17.33], [-0.43, 14.92, 17.52], [-2.6, 13.55, 18.15], [8.2, 8.31, 18.01], [4.85, 10.51, 6.62], [-1.71, 2.56, 6.55], [4.79, 12.69, 7.19], [7.02, 9.17, 7.43], [-2.64, 2.65, 8.7], [-0.41, 1.77, 8.69], [6.14, 9.16, 9.51], [-0.46, 3.9, 9.59], [4.83, 10.47, 10.84], [-1.78, 2.59, 10.88], [4.79, 12.72, 11.69], [7.02, 9.21, 11.74], [6.11, 11.4, 13.02], [-0.41, 1.78, 13.06], [6.13, 9.16, 13.86], [-0.44, 3.92, 13.94], [4.82, 10.48, 15.2], [-1.78, 2.62, 15.26], [-3.96, 3.98, 16.08], [6.97, 9.24, 16.02], [6.05, 11.39, 17.39], [-0.44, 1.76, 17.54], [6.07, 9.16, 18.18], [-0.56, 3.86, 18.34], [4.96, 8.23, 29.21], [2.05, 8.23, 29.35], [2.05, 8.23, 26.42], [4.96, 8.23, 26.39], [4.98, 8.26, 23.5], [4.98, 11.15, 23.49], [2.01, 8.21, 20.78], [4.93, 8.27, 20.54], [-0.87, 2.4, 29.21], [4.96, 11.15, 29.35], [4.96, 11.15, 26.42], [-0.87, 2.4, 26.39], [-0.86, 2.42, 23.45], [-0.9, 5.32, 23.56], [4.96, 11.09, 20.53], [-0.84, 2.55, 20.51], [2.04, 5.32, 29.21], [-0.87, 5.32, 29.35], [-0.87, 5.32, 26.42], [2.05, 5.32, 26.39], [2.04, 5.31, 23.57], [2.07, 8.22, 23.6], [-0.84, 5.4, 20.7], [2.01, 5.37, 20.75], [-0.87, 14.07, 29.21], [4.96, 5.32, 29.35], [4.96, 5.32, 26.42], [-0.87, 14.07, 26.39], [-0.88, 14.04, 23.48], [7.9, 8.23, 23.43], [4.88, 5.43, 20.72], [-0.94, 13.95, 20.46], [-6.71, 8.23, 29.21], [7.88, 8.23, 29.35], [7.88, 8.23, 26.42], [-6.71, 8.23, 26.39], [-6.69, 8.26, 23.48], [2.05, 2.4, 23.49], [7.98, 8.23, 20.49], [-6.5, 8.28, 20.48], [-3.79, 11.15, 29.21], [2.05, 2.4, 29.35], [2.05, 2.4, 26.42], [-3.79, 11.15, 26.39], [-3.8, 11.17, 23.48], [4.97, 5.33, 23.55], [2.03, 2.5, 20.53], [-3.86, 11.29, 20.46], [2.04, 11.15, 29.21], [-0.87, 11.15, 29.35], [-0.87, 11.15, 26.42], [2.05, 11.15, 26.39], [2.05, 11.13, 23.52], [2.04, 14.08, 23.51], [-0.89, 11.05, 20.57], [2.02, 11.04, 20.69], [-3.79, 5.32, 29.21], [2.05, 14.07, 29.35], [2.05, 14.07, 26.42], [-3.79, 5.32, 26.39], [-3.79, 5.27, 23.52], [-3.79, 8.22, 23.53], [1.96, 13.96, 20.7], [-3.89, 5.19, 20.47], [-0.87, 8.23, 29.21], [-3.79, 8.23, 29.35], [-3.79, 8.23, 26.42], [-0.87, 8.23, 26.39], [-0.87, 8.24, 23.54], [-0.9, 11.16, 23.51], [-3.68, 8.17, 20.7], [-0.84, 8.22, 20.74]], "largest_force_eV_per_A": 0.04}, "notes_on_the_results": {"warnings": ["TbAs has few states at its Fermi level, which its faces, strain or doping can therefore move, and it's calculated without spin–orbit coupling."]}, "run_times": ["structure search with the learned potential PET-MAD and D3 (264 atoms): 242 s on 16 vCPUs (Intel Xeon).", "r²SCAN+rVV10 relaxation of a slab in our DFT code, 3 runs (72 to 264 atoms): 30 to 1,494 s each on 16 vCPUs (AMD EPYC).", "r²SCAN+rVV10 single point of a slab in our DFT code (264 atoms): 898 s on 60 vCPUs (AMD EPYC).", "r²SCAN+rVV10 single point of a slab in our DFT code, 2 runs (72 to 192 atoms): 75 to 389 s each on 16 vCPUs (AMD EPYC)."]}